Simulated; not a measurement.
{"material": "amorphous SiO₂/largely crystalline HfO₂ with an oxide layer of 75% Al and 25% Ho", "family": "dipole layers between amorphous silica and largely crystalline hafnia", "design": {"dopant": "Al", "codopant": "Ho", "share": 25}, "added_cations_1e14_per_cm2": {"Al": 5.44, "Ho": 1.81}, "method": "Learned potentials made this structure. NEP89 quenched the two films, and PET-MAD relaxed them, and then, with every mass set to 25 u, melted the middle of the stack at 5000 K, held it at 3200 K for 4.5 ps, cooled it to 1400 K in 9 ps and then to 100 K, and relaxed it. r²SCAN in our DFT code at 500 eV (PAW, Γ point, dipole correction) then relaxed it for up to 12 steps, towards 0.12 eV/Å. Atoms tagged 0 stayed where the potentials put them, and those tagged 2 moved as one body. The undoped stacks' and crystalline oxides' values were calculated beforehand in our DFT code, with the same PAW files. A threshold shift is the vacuum step of a blank, which is the same stack with a layer of HfO₂, less this stack's. The learned potential is poor for open 4f shells, so it melted Y in place of Ho, and only the DFT relaxation tells the two apart. There Ho is trivalent, with its 4f electrons held in the core, so their levels are left out of the gap.", "check_against_measurements": "This method missed its check: for six elements, differences between mean shifts were 0.32 V off, where 0.25 was allowed and predicting no change gives 0.44. That supports a large change's direction, and not its size. The other quantities are unchecked. Measured with Al alone, in other stacks: +40 mV for each 10¹⁴/cm² (Suarez-Segovia et al., IEEE Electron Device Letters), and +0.12 V for 0.56 nm of its oxide (Zheng et al., IEEE Transactions on Electron Devices, 2022). No measured shift was compared for Ho.", "limits": "There is no silicon channel, gate metal or fixed charge, and the layer was put at the interface by hand. The potentials have no explicit long-range electrostatics. PET-MAD's energies favour large dipoles more than r²SCAN's do, so it probably exaggerates differences between layers. The slab's free faces can set its gap. The melt's height is fixed by an assumed volume for each oxide, which the added thickness mostly repeats.", "note": "This is one small glass. Its step scatters from glass to glass by 0.6 to 1.2 V, depending on the layer, so only the mean of many is a prediction. A state's shares are as our DFT code divides it among the atoms, and another division would give other shares.", "caution": "Some of these results are doubtful; see the notes after them.", "zero_of_the_shifts": "The blank only adds HfO₂ to HfO₂, which should shift nothing, yet its vacuum step lies 0.26 ± 0.05 V from that of the stack with no layer, for an unknown cause. So the zero of these shifts is unsure by about that much, and those from the blank were mostly more negative than the measured ones.", "threshold_shift_of_all_cells_V": {"mean": 0.084, "standard_error": 0.072, "cells": 127, "mean_from_the_stack_with_no_layer": 0.348}, "r2SCAN": {"vacuum_step_hafnia_less_silica_eV": -1.307, "slab_gap_eV": 4.1, "highest_filled_state_shares": {"Si": 0.0, "O": 0.93, "Hf": 0.06, "Al": 0.0, "Ho": 0.0}, "lowest_empty_state_shares": {"Si": 0.0, "O": 0.4, "Hf": 0.59, "Al": 0.0, "Ho": 0.0}, "threshold_shift_V": -0.526, "largest_force_left_eV_per_angstrom": 0.096, "dopants": {"Al": {"effective_coordination_number": 4.24, "oxygen_bond_angstrom": 1.801, "share_of_its_oxygens_on_Si": 0.42, "share_of_its_oxygens_on_Hf": 0.63}, "Ho": {"effective_coordination_number": 4.54, "oxygen_bond_angstrom": 2.202, "share_of_its_oxygens_on_Si": 0.7, "share_of_its_oxygens_on_Hf": 0.5}}, "Si_O_Si_bridges": 40, "oxygens_on_one_Si": 16, "O_O_bonds": 0}, "structure_from_the_learned_potentials": {"cell_angstrom": [10.5, 10.5, 29.0], "elements": "Si O O O O Si O Si O O O O O O O O Si O O O O Si Si O Si Si Si Si O O O O O O O O O Si O O O Si Si O O O Si O Si Si Si Si O O Si O O O O O O O Si Si O O Si Si O Si O O Hf O O O Hf O O Hf O Hf Hf Hf O O O Hf Hf Hf O O O O O O O O O O O Hf O Hf Hf O O O Hf Hf O Hf O Hf O O O O O Hf Hf O O O O O Hf O O O O Hf Hf O Hf O O O O O O O Hf Hf O Al O O Al Al O O Ho Al Al Ho O O O Al O O O O", "tags": "11111001100110100000000001110111011111111100100110011011011010110000000121211111112121121212121212212222112111111121222221222111221221112222122211111111111111111111", "positions_angstrom": [[2.541, 9.54, 14.082], [5.644, 3.543, 10.808], [9.903, 9.655, 12.755], [3.061, 7.593, 11.308], [4.159, 10.398, 10.651], [8.188, 0.898, 7.003], [1.486, 5.811, 5.354], [2.861, 0.561, 11.292], [0.398, 7.67, 11.233], [5.612, 6.841, 7.35], [10.018, 4.666, 8.613], [8.291, 3.269, 10.264], [1.849, 5.645, 12.386], [2.063, 1.444, 7.974], [8.802, 9.082, 10.497], [3.98, 1.221, 6.025], [5.26, 0.381, 6.596], [0.76, 6.857, 7.669], [5.217, 0.581, 8.196], [10.128, 4.132, 6.107], [8.543, 2.496, 7.329], [6.962, 6.324, 8.149], [1.515, 7.2, 6.263], [6.756, 0.891, 6.191], [4.861, 9.972, 9.305], [1.731, 6.754, 11.154], [9.674, 2.605, 10.856], [9.526, 0.62, 13.325], [9.312, 0.175, 6.028], [3.277, 2.144, 11.422], [7.634, 5.027, 11.959], [3.529, 2.963, 15.769], [3.102, 7.544, 6.477], [3.984, 8.755, 14.291], [5.599, 1.625, 12.552], [2.473, 10.437, 12.733], [6.273, 9.41, 9.89], [0.775, 4.521, 12.973], [1.67, 0.139, 10.255], [10.388, 1.76, 9.61], [6.712, 5.457, 9.508], [4.709, 2.818, 11.941], [1.259, 4.335, 6.067], [4.125, 8.691, 8.612], [1.627, 5.778, 9.88], [7.865, 5.227, 7.283], [2.407, 1.551, 6.344], [8.801, 7.372, 12.68], [7.544, 6.314, 12.941], [0.943, 5.465, 8.49], [9.067, 4.085, 7.362], [7.73, 9.157, 9.295], [8.014, 0.442, 14.126], [0.387, 9.993, 7.893], [9.583, 8.446, 11.732], [10.352, 5.466, 13.912], [1.448, 0.438, 5.648], [9.231, 1.58, 12.062], [3.559, 5.798, 14.883], [7.754, 7.709, 8.582], [0.089, 3.709, 11.709], [8.077, 10.421, 8.348], [7.065, 4.314, 10.619], [4.584, 6.021, 16.16], [0.643, 8.482, 5.71], [5.111, 9.277, 6.271], [0.287, 9.986, 6.27], [4.492, 8.036, 7.155], [2.027, 2.975, 5.61], [0.948, 0.635, 8.894], [1.867, 4.512, 7.57], [1.635, 3.583, 14.002], [8.414, 9.658, 22.108], [10.403, 3.006, 17.371], [4.533, 9.651, 23.594], [8.182, 8.12, 18.087], [1.268, 0.105, 19.464], [8.649, 3.344, 19.273], [8.272, 6.108, 20.005], [1.765, 6.674, 18.172], [8.858, 9.66, 19.988], [4.63, 7.817, 19.427], [0.58, 0.897, 23.205], [10.4, 7.251, 14.801], [7.299, 0.909, 21.824], [0.854, 8.484, 18.994], [6.711, 9.445, 16.59], [5.831, 0.904, 23.218], [7.495, 10.062, 18.607], [3.171, 6.142, 22.114], [1.423, 0.549, 17.69], [1.724, 9.644, 23.632], [0.816, 2.054, 19.85], [4.534, 6.146, 23.595], [5.578, 7.312, 16.069], [1.726, 6.142, 23.632], [3.616, 2.597, 19.998], [6.979, 6.158, 23.646], [1.729, 2.643, 23.631], [3.693, 5.912, 17.502], [4.584, 4.402, 21.63], [0.582, 7.895, 23.209], [4.58, 0.899, 21.633], [0.581, 4.394, 23.208], [4.773, 0.958, 19.502], [3.171, 9.967, 19.967], [4.537, 2.654, 23.587], [3.129, 6.451, 19.973], [0.257, 3.781, 19.268], [9.532, 7.67, 19.505], [7.717, 5.832, 17.006], [5.379, 2.573, 16.473], [0.142, 5.978, 19.086], [3.955, 4.537, 19.339], [9.826, 0.909, 21.621], [5.449, 3.631, 18.39], [9.831, 7.903, 21.625], [4.584, 7.894, 21.636], [9.784, 9.658, 23.579], [5.83, 4.404, 23.22], [8.417, 6.158, 22.114], [0.815, 6.813, 16.447], [7.302, 7.906, 21.828], [6.98, 2.655, 23.64], [6.976, 9.656, 23.637], [8.623, 0.666, 17.122], [7.248, 4.856, 18.702], [4.462, 0.888, 17.509], [2.053, 0.894, 21.817], [9.785, 6.152, 23.587], [6.745, 3.051, 14.72], [8.415, 2.659, 22.109], [3.17, 9.645, 22.115], [8.768, 8.397, 15.492], [4.538, 9.684, 16.204], [10.486, 1.048, 14.513], [9.828, 4.406, 21.624], [2.057, 7.893, 21.824], [7.301, 4.411, 21.829], [2.053, 4.394, 21.818], [2.065, 4.483, 18.61], [9.787, 2.654, 23.581], [5.832, 7.902, 23.222], [3.169, 2.646, 22.11], [5.579, 0.846, 15.301], [8.774, 2.391, 17.674], [7.743, 5.846, 14.478], [3.803, 8.524, 17.725], [7.269, 4.573, 15.594], [7.384, 7.576, 16.537], [5.526, 4.715, 16.028], [7.514, 3.362, 16.977], [4.149, 6.901, 12.982], [3.291, 4.06, 14.406], [8.171, 10.1, 15.731], [1.424, 1.84, 15.966], [6.177, 7.072, 12.687], [2.709, 10.491, 15.396], [4.3, 4.01, 12.986], [6.522, 1.51, 13.972], [5.652, 6.089, 19.287], [6.689, 1.329, 19.052], [5.789, 9.464, 19.508], [1.363, 8.407, 14.136]]}, "structure_after_r2SCAN": {"cell_angstrom": [10.5, 10.5, 29.0], "elements": "Si O O O O Si O Si O O O O O O O O Si O O O O Si Si O Si Si Si Si O O O O O O O O O Si O O O Si Si O O O Si O Si Si Si Si O O Si O O O O O O O Si Si O O Si Si O Si O O Hf O O O Hf O O Hf O Hf Hf Hf O O O Hf Hf Hf O O O O O O O O O O O Hf O Hf Hf O O O Hf Hf O Hf O Hf O O O O O Hf Hf O O O O O Hf O O O O Hf Hf O Hf O O O O O O O Hf Hf O Al O O Al Al O O Ho Al Al Ho O O O Al O O O O", "tags": "11111001100110100000000001110111011111111100100110011011011010110000000121211111112121121212121212212222112111111121222221222111221221112222122211111111111111111111", "positions_angstrom": [[2.399, 9.392, 13.978], [5.56, 3.509, 10.722], [9.831, 9.563, 12.748], [2.986, 7.554, 11.381], [4.126, 10.367, 10.638], [8.188, 0.898, 7.003], [1.486, 5.811, 5.354], [2.814, 0.506, 11.268], [0.309, 7.568, 11.217], [5.612, 6.841, 7.35], [10.018, 4.666, 8.613], [8.206, 3.189, 10.192], [1.762, 5.549, 12.351], [2.063, 1.444, 7.974], [8.788, 9.063, 10.481], [3.98, 1.221, 6.025], [5.26, 0.381, 6.596], [0.76, 6.857, 7.669], [5.217, 0.581, 8.196], [10.128, 4.132, 6.107], [8.543, 2.496, 7.329], [6.962, 6.324, 8.149], [1.515, 7.2, 6.263], [6.756, 0.891, 6.191], [4.861, 9.972, 9.305], [1.674, 6.704, 11.166], [9.586, 2.529, 10.796], [9.405, 0.532, 13.266], [9.312, 0.175, 6.028], [3.188, 2.099, 11.357], [7.571, 4.93, 11.91], [3.378, 2.757, 15.619], [3.102, 7.544, 6.477], [3.833, 8.594, 14.189], [5.51, 1.55, 12.415], [2.384, 10.366, 12.684], [6.271, 9.416, 9.892], [0.664, 4.426, 12.888], [1.632, 0.088, 10.236], [10.353, 1.725, 9.569], [6.688, 5.439, 9.486], [4.631, 2.768, 11.848], [1.259, 4.335, 6.067], [4.125, 8.691, 8.612], [1.654, 5.768, 9.862], [7.865, 5.227, 7.283], [2.407, 1.551, 6.344], [8.691, 7.294, 12.631], [7.437, 6.221, 12.876], [0.943, 5.465, 8.49], [9.067, 4.085, 7.362], [7.722, 9.159, 9.286], [7.885, 0.297, 14.017], [0.387, 9.993, 7.893], [9.512, 8.369, 11.711], [10.195, 5.349, 13.788], [1.448, 0.438, 5.648], [9.144, 1.486, 11.989], [3.371, 5.625, 14.805], [7.754, 7.709, 8.582], [-0.005, 3.64, 11.613], [8.077, 10.421, 8.348], [6.999, 4.25, 10.558], [4.41, 5.807, 16.066], [0.643, 8.482, 5.71], [5.111, 9.277, 6.271], [0.287, 9.986, 6.27], [4.492, 8.036, 7.155], [2.027, 2.975, 5.61], [0.948, 0.635, 8.894], [1.867, 4.512, 7.57], [1.501, 3.455, 13.89], [8.171, 9.382, 21.942], [10.212, 2.772, 17.229], [4.291, 9.375, 23.428], [7.958, 7.874, 17.951], [1.029, -0.166, 19.302], [8.445, 3.067, 19.134], [8.064, 5.846, 19.848], [1.545, 6.414, 18.042], [8.647, 9.404, 19.832], [4.417, 7.549, 19.266], [0.337, 0.621, 23.039], [10.233, 7.126, 14.683], [7.056, 0.633, 21.658], [0.635, 8.218, 18.842], [6.505, 9.23, 16.47], [5.588, 0.628, 23.052], [7.271, 9.813, 18.47], [2.928, 5.866, 21.948], [1.166, 0.298, 17.538], [1.482, 9.368, 23.466], [0.596, 1.793, 19.709], [4.291, 5.87, 23.429], [5.416, 7.078, 15.931], [1.483, 5.866, 23.466], [3.393, 2.324, 19.834], [6.736, 5.882, 23.48], [1.486, 2.367, 23.465], [3.511, 5.696, 17.398], [4.341, 4.126, 21.464], [0.339, 7.619, 23.043], [4.337, 0.623, 21.467], [0.338, 4.118, 23.042], [4.538, 0.681, 19.349], [2.939, 9.696, 19.799], [4.294, 2.378, 23.421], [2.898, 6.191, 19.818], [0.053, 3.523, 19.129], [9.315, 7.409, 19.35], [7.525, 5.601, 16.905], [5.223, 2.364, 16.347], [-0.066, 5.713, 18.955], [3.738, 4.268, 19.194], [9.584, 0.633, 21.455], [5.239, 3.38, 18.254], [9.588, 7.627, 21.459], [4.341, 7.618, 21.47], [9.541, 9.382, 23.413], [5.588, 4.128, 23.054], [8.174, 5.882, 21.948], [0.6, 6.612, 16.319], [7.059, 7.63, 21.662], [6.737, 2.379, 23.474], [6.734, 9.379, 23.471], [8.409, 0.439, 17.0], [7.036, 4.598, 18.572], [4.233, 0.687, 17.352], [1.81, 0.618, 21.651], [9.542, 5.876, 23.421], [6.608, 2.891, 14.586], [8.172, 2.382, 21.943], [2.927, 9.369, 21.949], [8.577, 8.225, 15.38], [4.359, 9.495, 16.089], [10.346, 1.003, 14.447], [9.586, 4.13, 21.458], [1.814, 7.617, 21.658], [7.058, 4.135, 21.663], [1.81, 4.118, 21.652], [1.862, 4.206, 18.436], [9.544, 2.378, 23.415], [5.59, 7.626, 23.056], [2.926, 2.37, 21.944], [5.461, 0.649, 15.162], [8.588, 2.153, 17.526], [7.589, 5.725, 14.414], [3.637, 8.306, 17.564], [7.102, 4.39, 15.48], [7.202, 7.336, 16.39], [5.347, 4.5, 15.914], [7.329, 3.143, 16.85], [4.072, 6.732, 12.973], [3.15, 3.9, 14.297], [7.942, 9.905, 15.601], [1.3, 1.67, 15.891], [6.077, 6.979, 12.59], [2.54, 10.326, 15.302], [4.214, 3.938, 12.91], [6.393, 1.355, 13.847], [5.447, 5.828, 19.169], [6.445, 1.074, 18.897], [5.58, 9.198, 19.381], [1.222, 8.267, 14.044]]}, "notes_on_the_results": {"known_limit": "Where our DFT code holds a lanthanide's 4f shell in the core, it uses pslibrary's PAW files with an added f projector. That projector was set by agreement with VASP, so a repeat in VASP isn't wholly independent. "}, "run_times": ["melt and quench of 2 cells with the learned potential PET-MAD, 64 runs (164 atoms): 3,241 to 6,886 s each on 4 vCPUs (AMD EPYC, Intel Xeon).", "r²SCAN relaxation in our DFT code, 128 runs (164 atoms): 120 to 968 s each on 16 vCPUs (AMD EPYC, Intel Xeon).", "HSE06 single point in our DFT code, 4 runs (164 atoms): 566 to 756 s each on 16 vCPUs (AMD EPYC, Intel Xeon)."]}